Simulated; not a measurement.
{"formula": "CoRuS4", "space_group": "P2_1/c", "property": "Mössbauer parameters", "of": {"nucleus": "99Ru"}, "method": {"name": "r²SCAN", "program": "dft", "known_error": "In our tests its isomer shifts missed 11 measured ones by 0.06 mm/s on average, of a range of 1.9."}, "notes": ["The parameters are for atoms at rest. Velocities are for the γ ray of 89.4 keV. The coupling is eQVzz, for the excited level's tabulated quadrupole moment Q of +231 mb (Stone, IAEA, INDC(NDS)-0833, 2021).", "The hyperfine field rests on the calculated magnetic order, leaves out its orbital and dipolar parts, which can be as large, and isn't given as a value. In our tests on two oxides, with parallel spins, it was 0.9 and 2.9 times the measured one.", "The isomer shift is against Ru metal, from the density at the nucleus by a straight line that is fitted to the measured shifts of 11 sites. Four of those are complex ions, which we calculated in salts of our own choice. We haven't compared this nucleus's calculated couplings with measured ones.", "The gradients are those of the magnetic state, whose order, uneven filling of the orbitals or slight distortion can give a site a gradient or an asymmetry that the structure's symmetry forbids.", "The remaining notes are on the crystal's structure and ground state.", "Without a U, r²SCAN can turn an insulating sulfide or selenide with moments into a metal, as r²SCAN did GaV₄S₈ in our tests, though most such metals had no gap in HSE06 either.", "r²SCAN can give a metal moments that are too large, or that the real one lacks, and can choose the wrong order."], "values": {"sites": {"Ru": {"isomer_shift_mm_per_s": -0.43, "quadrupole_coupling_mm_per_s": -0.26, "Vzz_1e21_V_per_m2": -3.31, "asymmetry": 0.62, "Vzz_axis": "at 50° to its shortest bond (to S)", "contact_hyperfine_field_T": null}}}, "structure": {"cell": {"a": 5.559, "b": 5.601, "c": 5.617, "beta": 90.64}, "sites": [["Co", "2a", 0, 0, 0], ["Ru", "2d", 0.5, 0, 0.5], ["S", "4e", 0.1077, 0.1111, 0.6082], ["S", "4e", 0.3866, 0.6097, 0.6098]], "relaxed_in": "r²SCAN", "starting_structure": "a calculated one from the Materials Project"}, "ground_state": {"method": "r²SCAN", "program": "dft", "energy_above_hull_meV_per_atom": 15, "magnetic_order": "ferromagnetic"}, "notes_on_the_results": {"notes": ["At Ru the calculation gives a contact hyperfine field of +1.8 T, counted as positive along the crystal's net spin moment.", "By Löwdin's projections, Ru's d orbitals hold 7.32 electrons, and dxy + dx²−y² − (dxz + dyz)/2 − dz² is −0.14, with z along the axis of Vzz. These counts move charge from anions to cations, so they compare only between sites with like neighbours, and to about 0.03 electron. A positive imbalance makes Vzz more positive, but uneven p orbitals, which aren't counted, often outweigh it."]}, "run_times": {"this_property": ["r²SCAN single point with electric field gradients, 2 runs (12 atoms, spin-polarised): 40 s (500 k-points) and 93 s (1,024 k-points) on 16 vCPUs (AMD EPYC).", "r²SCAN single point (12 atoms, 560 k-points, spin-polarised): 58 s on 16 vCPUs (AMD EPYC).", "Together these used 51 vCPU-minutes."]}}